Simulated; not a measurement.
{"formula": "Li3AgBr4", "space_group": "Pmn2_1", "property": "spin–orbit splittings at the band edges", "method": {"name": "r²SCAN with spin–orbit coupling", "program": "dft", "known_error": "In our tests on 11 semiconductors with no atom heavier than tellurium, r²SCAN's split-off energies were typically 5% under the measured ones (in Carrier and Wei, arXiv:cond-mat/0403409), while its gaps are usually too narrow, and its spin splittings have had only one test against measurement (Sakano et al., arXiv:1205.3005)."}, "notes": ["The bands, and so the gap, were made self-consistent with spin–orbit coupling, with no atom moved.", "The remaining notes are on the crystal's structure and ground state.", "r²SCAN+rVV10 puts Cu's and Ag's filled d levels too high, so such a compound's gap is typically 1 to 2 eV too narrow, and can close."], "values": {"r²SCAN_gap_without_the_coupling_eV": 3.89, "r²SCAN_gap_with_the_coupling_eV": 3.83, "valence_top_at": "Γ", "conduction_bottom_at": "Γ", "valence_spin_splitting_meV": 0, "valence_spin_splitting_coefficient_α_eV_Å": "under 0.05", "conduction_spin_splitting_meV": 0, "conduction_spin_splitting_coefficient_α_eV_Å": "under 0.05"}, "structure": {"cell": {"a": 8.37, "b": 7.235, "c": 6.762}, "sites": [["Li", "2a", 0, 0.171, 0], ["Li", "4b", 0.2492, 0.6661, 0.0017], ["Ag", "2a", 0, 0.8345, 0.4986], ["Br", "2a", 0, 0.1861, 0.6294], ["Br", "2a", 0, 0.8379, 0.0994], ["Br", "4b", 0.2377, 0.3412, 0.1307]], "relaxed_in": "r²SCAN+rVV10", "starting_structure": "a calculated one from the Alexandria database"}, "ground_state": {"method": "r²SCAN+rVV10", "program": "dft", "energy_above_hull_meV_per_atom": 28, "magnetic_order": "none"}, "notes_on_the_results": {"notes": ["Without the coupling, neither edge is a threefold level that lies clear of the other bands, so no split-off energy is given.", "Spins at the valence edge: the band's two branches lie within 1 meV of each other. Near Γ they have no splitting that is linear in k, or one with a coefficient under 0.05 eV Å. The fit gives about 0.023, which is too small to be resolved here.", "Spins at the conduction edge: the band's two branches lie within 1 meV of each other. Near Γ they have no splitting that is linear in k, or one with a coefficient under 0.05 eV Å. The fit gives about 0.011, which is too small to be resolved here."]}, "run_times": {"this_property": ["r²SCAN single point, 2 runs (16 atoms): 12 s (24 k-points) and 24 s (96 k-points) on 4 vCPUs (AMD EPYC).", "r²SCAN single point with band energies (16 atoms, 24 k-points, bands at 72 k-points): 14 s on 16 vCPUs (AMD EPYC).", "r²SCAN single point with band energies (16 atoms, 24 k-points, bands at 5 k-points): 12 s on 4 vCPUs (Intel Xeon).", "r²SCAN+SOC single point with band energies (16 atoms, 24 k-points, with a search for the band edges over many further k-points): 51 s on 16 vCPUs (AMD EPYC).", "Together these used 21 vCPU-minutes."]}}